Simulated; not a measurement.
{"formula": "ZrSe5", "space_group": "Cmcm", "property": "pair of antisites", "of": {"defect": "Se and Zr on each other's sites", "charge": 0}, "method": {"name": "r²SCAN+rVV10 supercell, relaxed in a fixed cell", "program": "dft", "known_error": "It wasn't checked against measurement; in our tests larger cells changed it by up to 0.52 eV, and may change it by more where the two atoms aren't neighbours or leave their sites."}, "notes": ["An element's sites are numbered in the order in which the structure lists them."], "caution": "The crystal's structure or ground state is in some doubt; see the notes after the results.", "values": {"energy_to_exchange_two_nearby_atoms_eV": null}, "structure": {"cell": {"a": 3.705, "b": 13.807, "c": 12.355}, "sites": [["Zr", "4c", 0, 0.1762, 0.25], ["Se", "4c", 0, 0.8222, 0.25], ["Se", "8f", 0, 0.2825, 0.0601], ["Se", "8f", 0, 0.441, 0.6541]], "relaxed_in": "r²SCAN+rVV10", "starting_structure": "a calculated one, made by putting other elements into a structure from the Materials Project or the Crystallography Open Database and relaxing it with the learned potential PET-OMat"}, "ground_state": {"method": "r²SCAN+rVV10", "program": "dft", "energy_above_hull_meV_per_atom": 37, "magnetic_order": "none"}, "notes_on_the_results": {"notes": ["Its energy isn't settled. Of the 35 atoms over 5.1 Å away, it moves 1 by more than the 0.5 Å that is allowed. The largest such move is Se's 0.56 Å, so the supercell may be too small for it, or the crystal unstable. A pair that lies 1.87 eV above the cheapest fails a check. The crystal itself has a lower form, into which the defect lets it relax. With both atoms back on their own sites, the supercell of 60 atoms relaxes to 6 meV per atom under the crystal, or 0.33 eV in all. There Se has moved furthest, by 0.39 Å, and to within 0.1 Å the space group is Cc. In a supercell of 60 atoms that repeats every 11.6 Å, the calculation gave 2.01 eV for the exchange of Se2–Zr (2.77 Å). Relaxed again without the swap, the supercell stays 0.09 eV above the undistorted crystal, so the swap is set against the undistorted one, with only 0.05 eV taken off for that. A lone swap's energy in this crystal may be very different, so nothing here counts as a value. A learned potential (PET-OMat) gave DFT its first guess.", "The remaining notes are on the crystal's structure and ground state.", "The ground state's bands, in r²SCAN+rVV10, touch or overlap only slightly, and that functional can close a real gap."]}, "run_times": {"this_property": ["The learned potential PET-OMat, relaxations of a supercell with an antisite pair, 2 runs (60 atoms, 3 defect positions): 73 to 91 s each on 16 vCPUs.", "r²SCAN+rVV10 relaxation in a fixed cell, 7 runs (60 atoms, 8 k-points): from 59 s (9 steps) to 5.9 min (33 steps) on 16 vCPUs (AMD EPYC), summing to 16 min.", "r²SCAN+rVV10 single point, 14 runs (60 atoms): from 47 s (8 k-points, spin-polarised) to 2.2 min (36 k-points) on 16 vCPUs (AMD EPYC), summing to 18 min.", "r²SCAN+rVV10 single point (12 atoms, 180 k-points): 9 s on 16 vCPUs (AMD EPYC).", "r²SCAN+rVV10 single point (12 atoms, 40 k-points): 10 s on 4 vCPUs (AMD EPYC).", "Together these used 9.8 vCPU-hours.", "Its runs, timed or not, include those on the perfect crystal."]}}